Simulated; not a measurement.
{"formula": "Al4SnSe7", "space_group": "Pc", "property": "point defect", "of": {"defect": "interstitial Al"}, "method": {"name": "r²SCAN+rVV10 supercell at one k-point, searched from several starting structures in PBEsol, corrected for its size, and set against HSE06's band edges", "program": "VASP 6.6.1, with our DFT code for the band edges and the permittivity, and pydefect 0.10.1 for the correction"}, "notes": ["Charges from +3 to −3 were calculated, in a supercell of 48 atoms whose images lie 10.1 Å apart. There, at one mean-value k-point, away from Γ, VASP relaxed 18 defect structures with PBEsol, and then, with r²SCAN+rVV10, the best at each charge that the defect held. A relaxation stops, often at its first step in the second functional, once it is predicted to gain under 4 meV more in the first or 8 meV in the second, and that gain is counted. One that runs out of steps may have up to 50 meV left. The size correction (after Kumagai and Oba) uses a static permittivity of 7.3 to 19.4 by axis.", "The remaining notes are on the crystal's structure and ground state.", "The gap in r²SCAN+rVV10 is typically 20 to 30% too narrow, by our tests."], "caution": "Some of these results are doubtful; see the notes after them.", "structure": {"cell": {"a": 7.597, "b": 6.685, "c": 13.022, "beta": 106.45}, "sites": [["Al", "2a", 0, 0.0598, 0], ["Al", "2a", 0.2489, 0.4235, 0.5067], ["Al", "2a", 0.3708, 0.2467, 0.2404], ["Al", "2a", 0.5041, 0.0722, 0.0025], ["Sn", "2a", 0.8457, 0.3657, 0.1917], ["Se", "2a", 0.0914, 0.0582, 0.1922], ["Se", "2a", 0.2144, 0.2437, 0.9266], ["Se", "2a", 0.3669, 0.4165, 0.693], ["Se", "2a", 0.4807, 0.2654, 0.4364], ["Se", "2a", 0.6058, 0.053, 0.1946], ["Se", "2a", 0.7304, 0.2618, 0.9534], ["Se", "2a", 0.958, 0.2732, 0.4354]], "relaxed_in": "r²SCAN+rVV10", "starting_structure": "a guess, made by putting other elements into another crystal's structure, and relaxing or resizing it with learned potentials"}, "values": {"host_band_gap_eV": 3.21, "stable_charges": [3, 2, 1, -1], "further_charges_may_be_stable": true, "transition_levels": [{"charges": "+3/+2", "above_valence_band_eV": 0.78, "below_conduction_band_eV": 2.44}, {"charges": "+2/+1", "above_valence_band_eV": 1.04, "below_conduction_band_eV": 2.17}, {"charges": "+1/-1", "above_valence_band_eV": 2.51, "below_conduction_band_eV": 0.7}], "formation_energy_with_fermi_level_at_valence_band_top_eV": {"+3": -1.75, "+2": -0.97, "+1": 0.07, "0": 2.76, "-1": 5.08}, "formation_energy_with_fermi_level_in_mid_gap_eV": 1.67, "growth_for_these_energies": {"favours_the_defect": "most", "chemical_potentials_from_elements_at_0_K_eV": {"Al": -0.93}, "in_equilibrium_with": ["elemental Sn", "solid Al₂Se₃ (structure by analogy)"]}, "opposite_growth": {"chemical_potentials_from_elements_at_0_K_eV": {"Al": -2.06}, "in_equilibrium_with": ["solid Al₂Se₃ (structure by analogy)", "solid SnSe₂ from the Materials Project"], "adds_to_formation_energy_eV": 1.13}, "unpaired_electrons": {"+3": 0, "+2": 1, "+1": 0, "-1": 0}, "capture_of_a_carrier": {"charge_before": 2, "captures": "electron", "zero_phonon_line_eV": 2.17, "relaxation_energy_eV": 0.58, "mean_phonon_energy_meV": 25, "huang_rhys_factor": null, "classical_barrier_to_nonradiative_capture_eV": 1.1, "emission_peak_if_radiative_eV": 1.6, "emission_width_at_300_K_eV": 0.42}}, "ground_state": {"method": "r²SCAN+rVV10", "program": "our DFT code", "energy_above_hull_meV_per_atom": 0, "magnetic_order": "none"}, "notes_on_the_results": {"notes": ["Aligned by the mean electrostatic potential, HSE06's valence-band top lies 0.26 eV below r²SCAN+rVV10's, and its conduction-band bottom 0.16 eV above r²SCAN+rVV10's, whose gap is 2.79 eV with the supercell's settings. These values leave out spin–orbit coupling, which narrows the ground state's gap by 0.07 eV. Unless it is said below, a deep level stays put while those edges move, so its depth changes by that edge's shift.", "The level (+1/−1) takes more than one electron at once (negative U), and there the charge 0 lies 0.18 eV higher.", "At a charge of +3, it has 3 Se at 2.39 to 2.45 Å and 1 Sn at 2.89 Å. At a charge of +2, with one unpaired electron and 71% of the atoms' spin on one Sn, one Al and one Se, it has 3 Se at 2.41 to 2.47 Å and 1 Sn at 2.87 Å. At a charge of +1, it has 3 Se at 2.44 to 2.54 Å and 1 Sn at 2.75 Å, and one Sn atom has moved 1.0 Å off its site. At a charge of −1, it has 2 Al at 2.60 to 2.95 Å, 2 Se at 2.62 to 2.65 Å and 1 Sn at 2.76 Å, and one Se atom has moved 1.5 Å away from it. At a charge of −3, it has 2 Al at 2.63 to 3.06 Å, 2 Se at 2.63 Å and 1 Sn at 2.72 Å, and one Sn atom has moved 1.6 Å away from it.", "From its element at 0 K, whatever else that would form, it costs 0.93 eV less.", "At a charge of +2 the defect can capture an electron from the conduction-band bottom, which frees 2.17 eV. The atoms then move, by 8.8 amu^½ Å in mass-weighted distance, and give 0.58 eV to phonons, so the emission peaks at 1.60 eV. Of that relaxation, 0.12 eV is the correction for the cell's size, mostly for the ions' polarisation beyond it. The motion and its forces are only those within the cell. By the forces that set off that motion, the phonons' mean energy is 25 meV, and so the Huang–Rhys factor is 23. That makes the band 0.28 eV wide at half its height in the cold, and 0.42 eV at 300 K. The two states' parabolas cross 1.1 eV up, which is the classical barrier to capture without light. Any error in HSE06's gap passes into these energies. Stiff modes rule the phonons' mean energy, and far softer ones the atoms' motion, so that Huang–Rhys factor can't be trusted. The electron is taken from its band's edge, though by this method it first traps itself in this crystal, by 0.16 eV, which would lower the zero-phonon line by as much. In our tests in GaN, this method's emission peaks were 0.15 to 0.9 eV too low.", "At a charge of −3, but for the move of the conduction-band bottom to HSE06's, electrons are bound hardly more deeply than in the perfect crystal, if at all, and may lie on the host. So that charge isn't counted. Whether a charge more negative than −1 is stable isn't known, since that turns on an energy that this method can't give.", "These numbers aren't settled, and are only for information. With the Fermi level at the valence-band top, the formation energy came out at 8.01 eV at a charge of −2 and 10.83 eV at −3. Counted from the valence-band top, the runs put the level (−1/−3) at 2.88 eV.", "With the Fermi level less than 0.58 eV above the valence-band top its energy is below zero, so it would form until it had pushed the Fermi level back.", "The size correction reaches 1.8 eV, so the energy at a charge of +3 is less sure. Each charge's spin was chosen at a k-point that splits degenerate levels, and in PBEsol unless another came close there, so a higher one may be the true one. Only its likeliest places were calculated, so a lower one may have been missed. Only the nearest neighbours are listed, so longer bonds may be left out. HSE06 often makes so wide a gap too narrow, by a few tenths of an eV or, in the widest, by over 2 eV, so levels may lie further from one edge or both than is given, and one just inside the true gap may be missed. The edges' error also passes into the formation energies of charged states, and of those with a shallow or localised carrier."], "on_the_method": {"known_error": "This sort of defect wasn't checked systematically, but donors' levels deeper than 0.1 eV were 0.4 eV from measured ones on average, and anion vacancies' 0.6 eV; formation energies were 0.5 eV off for Schottky and Frenkel pairs, nearly all in halides, and a like calculation of neutral oxygen vacancies was 0.8 eV off."}}, "run_times": {"this_property": ["Our DFT code, r²SCAN single point (24 atoms, 18 k-points): 26 s on 4 vCPUs (AMD EPYC).", "Our DFT code, r²SCAN single point (24 atoms, 72 k-points): 26 s on 16 vCPUs (AMD EPYC).", "Our DFT code, r²SCAN single point with band energies, 5 runs (24 atoms): from 15 s (18 k-points, bands at 8 k-points) to 51 s (18 k-points, bands at 69 k-points) on 16 vCPUs (AMD EPYC), summing to 2.4 min.", "Our DFT code, HSE06 single point with band energies (24 atoms, 18 k-points, bands at 5 k-points): 4.8 min on 32 vCPUs (AMD EPYC).", "Our DFT code, r²SCAN DFPT Γ-point phonons, permittivity and Born charges with their ground state (24 atoms, 18 k-points, further k-points of its own for the field's response): 2.7 min on 16 vCPUs (AMD EPYC).", "Our DFT code, r²SCAN DFPT Γ-point phonons with their ground state (24 atoms, 60 k-points): 3.5 min on 16 vCPUs (AMD EPYC).", "pydefect, finite-size charge corrections, 23 runs: 2 to 3 s each on 4 vCPUs, summing to 47 s.", "Its runs, timed or not, include those on the perfect crystal, and any on an element, but not those behind its hull of competing phases."]}}